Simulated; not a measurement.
{"formula": "CdSeO4", "space_group": "Pmn2_1", "property": "phonon spectrum", "method": {"name": "harmonic phonons by finite displacements in r²SCAN", "program": "The DFT code for the forces and phonopy 4.13 for the dynamical matrices, with our own scripts for the force constants, their interpolation and the sums", "known_error": "In our tests of r²SCAN on insulators without moments, the highest optical frequency at Γ, without any longitudinal shift, was typically 1.3% from the measured one (91 crystals) and the entropy at 298 K 1.2% (62), with nine in ten within about 6 and 4%, but one soft polar mode was 30% too low. Those tests had phonopy's usual interpolation, and not this one, which hasn't been tested against measurement. It's least sure for the softest sound waves, which it can make too stiff or too soft, and so for the displacements, above all in layers, chains or molecules."}, "notes": ["The force constants are from frozen waves at 8 distinct wavevectors, on a superlattice that is at least 9 Å across.", "The LO–TO splitting is from Born charges and ε∞ found by perturbation theory with r²SCAN.", "The optical frequencies at Γ are without the shift of the longitudinal modes.", "On a superlattice under 10 Å across the displacements may be off by 5% or more, since it has few of the long waves on which they rest.", "The sums over the modes are given whether or not the crystal survives to each temperature, and leave out anharmonicity and thermal expansion.", "An instability between the calculated wavevectors could be missed, as could a weak one to a uniform strain.", "The Debye temperature is that of a Debye spectrum with the same mean frequency, and can lie far from the usual one, which rests on the sound waves.", "Wavevectors q are in the reciprocal axes of the conventional cell.", "The remaining notes are on the crystal's structure and ground state.", "The gap in r²SCAN is typically 20 to 30% too narrow, by our tests."], "values": {"has_imaginary_modes": false, "highest_frequency_cm-1": 951, "optical_frequencies_at_gamma_cm-1": [65, 68, 83, 112, 120, 124, 133, 139, 142, 150, 174, 222, 250, 254, 258, 318, 319, 370, 371, 372, 395, 404, 409, 472, 483, 798, 831, 832, 837, 861, 880, 885, 895], "highest_longitudinal_frequency_at_gamma_cm-1": 950, "frequencies_at_zone_boundary_cm-1": {"q = (1/2, 1/2, 0)": [40, 40, 90, 90, 109, 109, 119, 119, 129, 129, 136, 136, 178, 178, 205, 205, 250, 250, 324, 324, 362, 362, 395, 395, 417, 417, 486, 486, 813, 813, 842, 842, 867, 867, 922, 922], "q = (1/2, 0, 0)": [44, 44, 48, 48, 104, 104, 114, 114, 134, 134, 154, 154, 167, 167, 223, 223, 257, 257, 316, 316, 370, 370, 393, 393, 415, 415, 481, 481, 829, 829, 852, 852, 878, 878, 891, 891], "q = (1/2, 0, 1/2)": [46, 46, 90, 90, 103, 103, 110, 110, 139, 139, 153, 153, 169, 169, 209, 209, 234, 234, 324, 324, 367, 367, 391, 391, 415, 415, 490, 490, 819, 819, 834, 834, 881, 881, 909, 909], "q = (1/2, 1/2, 1/2)": [47, 47, 68, 68, 103, 103, 110, 110, 114, 114, 125, 125, 179, 179, 221, 221, 255, 255, 324, 324, 362, 362, 395, 395, 420, 420, 490, 490, 823, 823, 836, 836, 884, 884, 905, 905], "q = (0, 1/2, 0)": [47, 51, 52, 68, 85, 102, 121, 124, 128, 131, 136, 140, 160, 175, 232, 236, 239, 240, 322, 331, 365, 375, 377, 396, 416, 421, 482, 491, 803, 823, 833, 842, 864, 872, 894, 951], "q = (0, 1/2, 1/2)": [48, 48, 58, 58, 76, 76, 102, 102, 122, 122, 129, 129, 168, 168, 236, 236, 255, 255, 323, 323, 374, 374, 386, 386, 422, 422, 488, 488, 812, 812, 836, 836, 885, 885, 909, 909], "q = (0, 0, 1/2)": [56, 56, 58, 58, 108, 108, 109, 109, 131, 131, 153, 153, 156, 156, 228, 228, 229, 229, 325, 325, 376, 376, 383, 383, 415, 415, 493, 493, 814, 814, 835, 835, 882, 882, 910, 910]}, "dispersion_cm-1": {"(ζ, 0, 0)": {"ζ = 0": [0, 0, 0, 65, 68, 83, 120, 124, 133, 139, 142, 147, 150, 174, 222, 253, 254, 258, 318, 320, 370, 372, 395, 404, 409, 409, 472, 483, 831, 832, 837, 861, 878, 880, 885, 895], "ζ = 1/4*": [25, 27, 49, 63, 75, 94, 115, 125, 134, 137, 145, 152, 157, 171, 220, 243, 255, 258, 317, 318, 370, 371, 393, 398, 412, 414, 475, 483, 830, 830, 843, 858, 878, 879, 887, 894], "ζ = 1/2": [44, 44, 48, 48, 104, 104, 114, 114, 134, 134, 154, 154, 167, 167, 223, 223, 257, 257, 316, 316, 370, 370, 393, 393, 415, 415, 481, 481, 829, 829, 852, 852, 878, 878, 891, 891]}, "(0, ζ, 0)": {"ζ = 0": [0, 0, 0, 65, 68, 83, 112, 120, 124, 139, 142, 150, 174, 175, 222, 250, 254, 266, 318, 319, 370, 371, 389, 395, 404, 422, 472, 499, 798, 831, 832, 843, 861, 880, 885, 950], "ζ = 1/4*": [31, 37, 57, 64, 82, 97, 112, 117, 128, 134, 137, 151, 159, 174, 229, 243, 248, 252, 320, 326, 367, 372, 384, 396, 409, 422, 476, 496, 800, 828, 832, 842, 862, 876, 890, 950], "ζ = 1/2": [47, 51, 52, 68, 85, 102, 121, 124, 128, 131, 136, 140, 160, 175, 232, 236, 239, 240, 322, 331, 365, 375, 377, 396, 416, 421, 482, 491, 803, 823, 833, 842, 864, 872, 894, 951]}, "(0, 0, ζ)": {"ζ = 0": [0, 0, 0, 65, 68, 83, 112, 124, 125, 133, 142, 150, 160, 174, 222, 250, 258, 261, 318, 319, 371, 372, 377, 395, 409, 411, 483, 505, 798, 832, 834, 837, 876, 880, 895, 924], "ζ = 1/4*": [29, 39, 56, 66, 86, 90, 111, 120, 121, 135, 147, 148, 161, 165, 223, 242, 245, 246, 321, 322, 373, 374, 377, 392, 411, 414, 485, 502, 803, 826, 835, 836, 878, 884, 898, 919], "ζ = 1/2": [56, 56, 58, 58, 108, 108, 109, 109, 131, 131, 153, 153, 156, 156, 228, 228, 229, 229, 325, 325, 376, 376, 383, 383, 415, 415, 493, 493, 814, 814, 835, 835, 882, 882, 910, 910]}}, "density_of_states": {"bin_width_cm-1": 50, "percent_of_modes": [4, 10, 19, 6, 9, 2, 6, 11, 6, 6, 0, 0, 0, 0, 0, 0, 11, 7, 4, 0]}, "mean_frequency_cm-1": 370, "mean_frequency_by_element_cm-1": {"Cd": 114, "Se": 335, "O": 443}, "debye_temperature_of_the_mean_frequency_K": 710, "widest_gap_cm-1": 293, "branch_groups": [{"branches": 14, "range_cm-1": [0, 181], "kinetic_energy_percent": {"O": 40, "Cd": 38, "Se": 22}}, {"branches": 4, "range_cm-1": [205, 266], "kinetic_energy_percent": {"O": 72, "Cd": 15, "Se": 13}}, {"branches": 2, "range_cm-1": [316, 331], "kinetic_energy_percent": {"O": 92}}, {"branches": 6, "range_cm-1": [357, 423], "kinetic_energy_percent": {"O": 87, "Se": 12}}, {"branches": 2, "range_cm-1": [472, 505], "kinetic_energy_percent": {"O": 80, "Se": 18}}, {"branches": 8, "range_cm-1": [798, 951], "kinetic_energy_percent": {"O": 85, "Se": 15}}], "zero_point_energy_meV_per_atom": 68.9, "vibrational_free_energy_meV_per_atom": {"50 K": 68, "100 K": 66, "200 K": 53, "298 K": 32, "600 K": -66, "1000 K": -250}, "vibrational_entropy_J_per_K_mol_atoms": {"50 K": 2.8, "100 K": 7.8, "200 K": 16.6, "298 K": 23.4, "600 K": 38.0, "1000 K": 50.0}, "isochoric_heat_capacity_J_per_K_mol_atoms": {"50 K": 4.9, "100 K": 9.8, "200 K": 15.5, "298 K": 18.6, "600 K": 22.7, "1000 K": 24.0}, "isochoric_specific_heat_at_298_K_J_per_g_K": 0.438, "mean_on_site_force_constant_N_per_m": {"Cd": 121, "Se": 926, "O": 261}, "rms_displacement_along_one_axis_at_298_K_Å": {"Cd": 0.112, "Se": 0.093, "O": 0.123}, "rms_displacement_along_one_axis_at_0_K_Å": {"Cd": 0.043, "Se": 0.038, "O": 0.065}, "rms_displacement_by_axis_at_298_K_Å": {"Cd": {"a": 0.1, "b": 0.122, "c": 0.113}, "Se": {"a": 0.093, "b": 0.091, "c": 0.095}, "O": {"a": 0.128, "b": 0.122, "c": 0.118}}}, "measured": ["Measured on CdSeO4 (phase not stated): standard entropy 164.4 J/(mol K) (single crystal, 298 K)."], "structure": {"cell": {"a": 6.602, "b": 4.948, "c": 4.968}, "sites": [["Cd", "2a", 0, 0.1024, 0], ["Se", "2a", 0, 0.653, 0.4604], ["O", "2a", 0, 0.3308, 0.3901], ["O", "2a", 0, 0.6895, 0.7883], ["O", "4b", 0.1958, 0.8082, 0.3179]], "relaxed_in": "r²SCAN", "starting_structure": "a calculated one from the Materials Cloud three-dimensional crystals database, as copied in the data set Massive Atomic Diversity"}, "ground_state": {"method": "r²SCAN", "program": "dft", "energy_above_hull_meV_per_atom": 8, "magnetic_order": "none"}, "notes_on_the_results": {"notes": ["For the interpolation, each force constant, apart from the dipoles' part, which is summed by Ewald's method, is shared among its pair's periodic images, with weights that fall as the seventh power of their distance, and the shares are then adjusted to meet Born and Huang's conditions of rotational invariance and zero stress. That leaves the modes at the superlattice's own wavevectors as they were calculated.", "The zone's boundary is listed only where a wave doubles the cell. The softest mode there has 56% of its kinetic energy on Cd, 22% on Se and 22% on O.", "The dispersion's lines are in the reciprocal axes of the conventional cell, and run from Γ up to the wave that doubles the primitive cell. A point with * is interpolated, which is least sure for the lowest branches, and can make a real mode imaginary, or an imaginary one real. At ζ = 0 the longitudinal modes have their shift for that direction. On a superlattice under 10 Å across, a low mode with * can be off by half or more, as one was in our test of HfVGe.", "The remaining notes are on the crystal's structure and ground state.", "The crystal lies 8 meV per atom above another structure of this formula, one from the Materials Project in space group Cmcm."]}, "run_times": {"this_property": ["r²SCAN single point, 23 runs (12 atoms, 128 k-points): 20 to 28 s each on 4 vCPUs (AMD EPYC), summing to 9.1 min.", "r²SCAN single point, 69 runs (24 atoms): from 9 s (64 k-points) to 26 s (4×4×4 k-mesh) on 16 vCPUs, summing to 17 min.", "r²SCAN DFPT permittivity and Born charges with their ground state (12 atoms, 72 k-points, further k-points of its own for the field's response): 14 s on 16 vCPUs (AMD EPYC).", "phonopy, phonon spectrum and thermal properties from given force constants (12 atoms): 7 s on 4 vCPUs (Intel Xeon).", "phonopy, phonon spectrum and thermal properties from given force constants (12 atoms): 8 s on 1 vCPU (Intel Xeon).", "phonopy, phonon density of states from given force constants (12 atoms): 2 s on 1 vCPU (Intel Xeon).", "phonopy, phonon dispersion from given force constants (12 atoms): 1 s on 1 vCPU (Intel Xeon).", "Together these used 5.1 vCPU-hours."]}}